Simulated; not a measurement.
{"formula": "ZnSnP2", "space_group": "I-42d", "property": "the elastic constants, and the bulk, shear and Young's moduli, in HSE06+D3", "method": {"name": "small strains in HSE06, starting from the crystal as relaxed in HSE06+D3", "program": "dft", "run_in": "HSE06+D3", "as_run": ["The DFT code strained the relaxed crystal in HSE06+D3. Its stresses are corrected for a coarse k-mesh by runs of r²SCAN+rVV10."], "in_general": "The crystal is relaxed in HSE06, with D3 dispersion if its ground state is in HSE06+D3 or has layers, chains or molecules, and strained slightly along each independent direction, in its magnetic order. Each cell's atoms are relaxed on a coarse k-mesh, and r²SCAN's change of stress on a fine one corrects for that, except in magnetic, correlated or nearly gapless insulators. The moduli are Hill's means at 0 K. The DFT code relaxes the crystal and each strained cell's atoms, and gives the stresses. Our own scripts combine them and fit the constants."}, "notes": ["The DFT code strained the relaxed crystal in HSE06+D3. Its stresses are corrected for a coarse k-mesh by runs of r²SCAN+rVV10."], "values": {"bulk_modulus_in_HSE06+D3_in_GPa": 80, "shear_modulus_in_HSE06+D3_in_GPa": 44, "Young's_modulus_in_HSE06+D3_in_GPa": 112}, "structure": {"cell": {"a": 5.595, "c": 11.2}, "sites": [["Zn", "4a", 0, 0, 0], ["Sn", "4b", 0, 0, 0.5], ["P", "8d", 0.2307, 0.25, 0.125]], "relaxed_in": "HSE06+D3", "starting_structure": "a calculated one from the Materials Project"}, "notes_on_the_results": {"notes": ["Elastic constants in GPa (atoms relaxed under strains of about 1%, x along a and y in the plane of a and b): C₁₁ = 118, C₁₂ = 60.6, C₁₃ = 61.1, C₃₃ = 121, C₄₄ = 58.4, C₆₆ = 57.9.", "A polycrystal, by Hill's mean: bulk modulus 80.3 GPa, shear modulus 44.1 GPa, Young's modulus 112 GPa, Poisson's ratio 0.27.", "Held at the hybrid's lattice and not its own, and with its atoms relaxed, r²SCAN+rVV10 gives a bulk modulus of 83.4 GPa and a shear modulus of 44.1 GPa."]}, "run_times": {"this_calculation": ["r²SCAN+rVV10 relaxation in a fixed cell for the elastic constants (8 atoms, 147 k-points, 3 steps): 39 s on 4 vCPUs (AMD EPYC).", "r²SCAN+rVV10 relaxation in a fixed cell for the elastic constants, 4 runs (8 atoms, 147 k-points, 5 steps): 26 to 33 s each on 16 vCPUs (AMD EPYC), summing to 1.9 min.", "HSE06+D3 relaxation in a fixed cell for the elastic constants, 4 runs (8 atoms, 32 k-points): from 61 s (3 steps) to 4.8 min (2 steps) on 16 vCPUs (AMD EPYC), summing to 9.3 min.", "r²SCAN+rVV10 single point for the elastic constants, 8 runs (8 atoms): from 10 s (32 k-points) to 18 s (147 k-points) on 4 vCPUs (AMD EPYC), summing to 1.8 min.", "Together these used 3.2 vCPU-hours."]}}